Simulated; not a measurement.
{"formula": "Ru3PtAl4", "space_group": "Pmmm", "property": "electric field gradients and quadrupole couplings", "method": {"name": "r²SCAN", "program": "dft", "known_error": "These runs use's own PAW data, which differ from the ground state's."}, "notes": ["The gradients are for atoms at rest. Vzz is the tensor's principal value of largest size. A coupling is the size of eQVzz/h, for the isotope's tabulated quadrupole moment Q (Stone, IAEA, INDC(NDS)-0833, 2021). A site's number counts its element's sites in the structure's order.", "Spin–orbit coupling is left out, which can move the gradients at and beside Pt. In our tests it moved some heavy elements' by next to nothing, and Bi's in Bi₂Se₃ by over half.", "We haven't compared a gradient at Pt with measurement, so the known error doesn't cover it."], "caution": "Some of these results are doubtful; see the notes after them.", "values": {"sites": {"Ru1": {"Vzz_1e21_V_per_m2": -1.34, "asymmetry": 0.93, "isotope": "101Ru", "quadrupole_coupling_size_MHz": 14.9, "highest_NQR_line_MHz": 3.98}, "Ru2": {"Vzz_1e21_V_per_m2": -2.28, "asymmetry": 0.04, "isotope": "101Ru", "quadrupole_coupling_size_MHz": 25.4, "highest_NQR_line_MHz": 7.6}, "Pt": {"Vzz_1e21_V_per_m2": 19.6, "asymmetry": 0.3, "Vzz_axis": "along a"}, "Al1": {"Vzz_1e21_V_per_m2": -0.4, "asymmetry": 0.36, "isotope": "27Al", "quadrupole_coupling_size_MHz": 1.43, "highest_NQR_line_MHz": 0.419}, "Al2": {"Vzz_1e21_V_per_m2": 1.62, "asymmetry": 0.6, "isotope": "27Al", "quadrupole_coupling_size_MHz": 5.75, "highest_NQR_line_MHz": 1.62}, "Al3": {"Vzz_1e21_V_per_m2": 0.7, "asymmetry": 0.6, "isotope": "27Al", "quadrupole_coupling_size_MHz": 2.47, "highest_NQR_line_MHz": 0.698}}}, "structure": {"cell": {"a": 3.038, "b": 4.2, "c": 8.421}, "sites": [["Ru", "1a", 0, 0, 0], ["Ru", "2r", 0, 0.5, 0.2555], ["Pt", "1c", 0, 0, 0.5], ["Al", "1f", 0.5, 0.5, 0], ["Al", "1h", 0.5, 0.5, 0.5], ["Al", "2s", 0.5, 0, 0.2412]], "relaxed_in": "r²SCAN", "starting_structure": "a calculated one from the Alexandria database"}, "ground_state": {"method": "r²SCAN", "program": "dft", "energy_above_hull_meV_per_atom": 23, "magnetic_order": "none"}, "notes_on_the_results": {"notes": ["By Löwdin's projections in the DFT code, Pt's d orbitals hold 9.03 electrons, and dxy + dx²−y² − (dxz + dyz)/2 − dz² is −0.07, with z along the axis of Vzz. These counts move charge from anions to cations, so they compare only between sites with like neighbours, and to about 0.03 electron. A positive imbalance makes Vzz more positive, but uneven p orbitals, which aren't counted, often outweigh it.", "The gradient at Pt is what is left of large parts that cancel.", "At Ru1, Ru2, Al1, Al2 and Al3, a coarser mesh of k-points may change the gradient by up to a quarter, or by 0.04 × 10²¹ V/m² where it is small.", "Where the asymmetry is near 1, Vzz's sign and axis say little.", "The remaining notes are on the crystal's structure and ground state.", "The crystal lies 23 meV per atom above another structure of this formula, one built by analogy with a form of Sc₄Ru₃Pt, in space group R-3m."]}, "run_times": {"this_property": ["r²SCAN single point with electric field gradients (8 atoms, 3,528 k-points): 2.7 min on 4 vCPUs (Intel Xeon).", "r²SCAN single point with electric field gradients on a coarser k-mesh as a check (8 atoms, 1,650 k-points): 26 s on 4 vCPUs (Intel Xeon).", "r²SCAN single point (8 atoms, 800 k-points): 22 s on 4 vCPUs (AMD EPYC).", "Together these used 14 vCPU-minutes."]}}